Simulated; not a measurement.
{"material": "amorphous Zn₆₆In₃₄ oxide", "nominal_atomic_percent": {"In": 15.67, "O": 53.92, "Zn": 30.41}, "how_its_cells_were_made": "The learned potential PET-MAD-S 1.6 cooled 6 melts of about 102 atoms (starting temperature 2900 to 3100 K) at 64 to 69 K/ps, with its pressure corrected to DFT's, to 45% of their starting temperature, and then to 300 K in a few ps. VASP, in r²SCAN+rVV10 without spin, then relaxed each glass's atoms and volume at 0 K. Springs kept the hot anions from pairing. So fast a quench leaves more disorder than a real glass has, and the composition may really crystallise or unmix.", "cell": "Number 1 of 6. One cell's values scatter about the glass's.", "atoms_in_the_cell": {"In": 16, "O": 55, "Zn": 31}, "structure": {"method": "A learned potential's quench, last relaxed in r²SCAN+rVV10 by our DFT code.", "cubic_cell_side_angstrom": 10.895, "positions_angstrom": {"In": [[5.02, 8.74, 4.45], [1.61, 4.72, 10.67], [1.53, 2.41, 2.07], [10.54, 2.67, 4.64], [3.92, 10.23, 1.43], [0.85, 7.02, 8.11], [9.79, 1.97, 10.51], [9.12, 5.74, 5.78], [3.53, 3.3, 4.9], [9.45, 7.39, 0.42], [7.23, 6.31, 3.18], [1.78, 10.83, 4.22], [6.91, 4.51, 0.38], [3.87, 5.66, 2.44], [1.52, 7.56, 1.56], [4.57, 3.25, 8.2]], "O": [[3.38, 1.36, 1.54], [4.19, 5.17, 4.53], [10.09, 10.71, 10.33], [6.07, 6.26, 10.13], [10.44, 4.12, 6.08], [7.88, 8.83, 0.5], [4.98, 5.23, 7.38], [3.19, 6.71, 0.57], [9.02, 3.95, 10.69], [10.11, 7.4, 6.7], [6.03, 8.01, 2.8], [8.66, 1.4, 1.23], [1.79, 6.11, 6.41], [1.28, 9.11, 7.66], [6.33, 7.44, 5.73], [2.8, 3.13, 6.89], [6.41, 3.68, 9.3], [7.39, 4.73, 4.91], [8.43, 5.64, 7.85], [8.56, 1.73, 4.62], [5.83, 5.2, 2.1], [0.57, 4.95, 8.8], [3.45, 4.19, 9.78], [7.02, 0.58, 9.63], [3.11, 0.27, 5.86], [9.1, 6.78, 3.98], [4.82, 10.01, 7.68], [7.31, 8.62, 8.69], [3.53, 8.11, 5.78], [0.26, 5.97, 0.76], [3.39, 9.71, 3.34], [10.59, 3.36, 2.69], [8.65, 9.96, 3.52], [2.97, 7.11, 8.76], [5.91, 0.02, 1.92], [2.26, 6.73, 3.22], [6.03, 2.19, 6.94], [2.0, 9.46, 0.43], [6.26, 10.21, 5.38], [10.58, 8.52, 1.79], [8.33, 5.91, 1.37], [10.3, 7.93, 9.48], [5.21, 2.16, 4.43], [5.89, 2.73, 1.03], [9.11, 10.3, 6.94], [0.3, 0.98, 5.72], [1.91, 2.33, 4.14], [2.78, 4.05, 1.53], [4.01, 1.57, 9.49], [4.77, 9.36, 10.59], [0.46, 0.54, 2.59], [0.68, 9.01, 4.64], [9.24, 2.37, 8.46], [0.95, 0.91, 8.47], [0.92, 2.59, 10.88]], "Zn": [[9.82, 4.63, 1.56], [6.97, 2.81, 5.11], [5.77, 5.61, 5.59], [9.55, 4.36, 8.8], [9.92, 8.48, 3.67], [6.32, 8.14, 10.43], [3.07, 9.53, 7.06], [6.64, 5.46, 8.4], [5.2, 1.74, 2.61], [8.81, 7.64, 8.11], [10.05, 1.05, 7.35], [3.15, 8.42, 10.09], [0.2, 10.26, 1.08], [1.9, 1.36, 6.86], [6.89, 1.11, 0.59], [1.24, 4.34, 6.99], [9.26, 0.82, 2.89], [3.65, 6.54, 6.92], [4.09, 2.88, 0.33], [2.15, 1.6, 9.75], [1.86, 7.41, 4.92], [8.13, 10.72, 5.29], [5.16, 10.87, 9.32], [8.29, 10.01, 9.77], [0.42, 9.94, 9.11], [6.33, 8.92, 7.03], [5.07, 0.65, 6.11], [10.62, 9.3, 6.3], [7.3, 2.14, 8.45], [4.19, 5.98, 9.9], [7.22, 9.49, 2.27]]}}, "density": {"method": "The volume that VASP's r²SCAN+rVV10 gave after the learned potential's quench.", "known_error": "It was 4% from the measured density (root mean square) in 45 oxide glasses and dense films.", "g_per_cm3": 6.09}, "thermal_conductivity": {"method": "Calculated by the harmonic theory of Allen and Feldman, in r²SCAN+rVV10 without spin, by our plane-wave PAW DFT code. That relaxed the cell's atoms again at its volume, to 0.003 eV/Å, and found its force constants by perturbation theory, at 500 eV and Γ. They were interpolated to 4×4×4 wavevectors, with the long-ranged forces of the Born charges. A mode's diffusivity sums its couplings to the others by the heat flux, and we gave that sum's delta function a Gaussian's standard deviation of 0.9 meV, which is four spacings of the lower half of the modes. The modes have Bose–Einstein statistics, and the structure is frozen at every temperature. Anharmonicity, the long free paths of sound waves, any electrons' heat and a film's interfaces are left out.", "known_error": "It usually reads low, and it failed its check on films. For about 55 bulk oxide glasses at room temperature, it gave a median 0.8 of the measured value, and 0.65 to 1.1 for eight in ten. About a quarter of those were measured as diffusivities, which we multiplied by our own heat capacities. For 19 oxide and nitride films the median was 0.8 too, but that range was 0.5 to 1.6, and it predicted the changes between one laboratory's films no better than assuming none. In–Zn and In–Ga–Zn oxides read 0.45 to 0.75, and no oxide of Hf or Zr could be checked. Other temperatures are nearly unchecked, and the cold values can be much lower still, as Si₃N₄'s was at 100 K.", "at_300_k_w_per_m_k": 0.782, "along_x_y_and_z_at_300_k_w_per_m_k": [0.807, 0.759, 0.778], "by_temperature_w_per_m_k": {"100 K": 0.475, "150 K": 0.601, "200 K": 0.685, "250 K": 0.743, "300 K": 0.782, "400 K": 0.828, "500 K": 0.853, "600 K": 0.868}}, "dielectric_response": {"method": "Perturbation theory in r²SCAN+rVV10 by our DFT code, on a shifted 2×2×2 mesh, with the ions' part from the harmonic modes at Γ. One soft mode can dominate that part in a cell.", "known_error": "These weren't themselves checked against measurements. In 356 oxide cells both constants were a median 2% above those of a method in VASP, whose static constant erred by about 25% against measured oxides. That one was 1.6 to 1.8 times too high for five of nine films with much La or Zr, and only 0.4 to 0.6 of the four highest measured constants, those of Nb₂O₅, SrTa₂O₆, LaLuO₃ and a bismuth borate.", "electronic_dielectric_constant": 4.49, "static_dielectric_constant": 13.5, "mean_born_charges_e": {"In": 3.18, "O": -2.11, "Zn": 2.1}}, "run_times": ["r²SCAN+rVV10 relaxation, perturbation theory with a field and Allen–Feldman sums in our DFT code (102 atoms): 682 s on 16 vCPUs (AMD EPYC)."]}